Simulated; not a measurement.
{"series": "Core levels after adsorption of MoO2Cl2 on the hydroxylated (100) faces of Si and Ge", "what_changes": "the share of Ge", "about": "These values are gathered from the members' own records, and the series may have further members that aren't given here. A pair of members is compared in the methods that have both. The methods disagree on it if two put it in opposite orders, each by more than any stated margin, and it's otherwise too close to tell if one is within that margin. Signs are counted likewise. A percentage is null where the mean size is within the margin. Agreement between methods doesn't show that they're right.", "quantities": [{"quantity": "Mo 3d5/2 binding energy from the clean face's vacuum level, in eV", "methods_and_checks": ["Plane-wave PAW DFT in VASP 6.6.1, as the difference of total energies with and without a core hole, corrected on a surface for the hole's periodic images. Each functional takes the same structure, which r²SCAN+rVV10 in our DFT code relaxed, mostly from a learned potential's proposal. Each element's binding energies are tied to one measured line, so the functionals' agreement on their size shows little, and it's their changes between members that test them. The runs have a frozen core, and on our test molecules r²SCAN's 2p shifts of Al, Si, P and S were on average 6 to 7% larger than all-electron PySCF's, by up to 0.6 eV, and some metals' were off by as large a share or more. A small shift whose initial- and final-state parts nearly cancel can be off by a larger one. A member with unlike atoms of an element gives the sort that its note names. Unless the quantity names an element, that atom can be of another element from one member to the next, as the one that binds comes first. Outside metals each face has its own zero, its vacuum level, so a change of binding energy between faces includes that of their potentials, and spectra wouldn't show it as it stands. Members can differ in their site and coverage, and their own records have the known errors."], "members": [{"member": "Si(100)-(2×1), with one OH and one H on each dimer, and every OH on the same side of the row", "note": "3d5/2 of Mo in MoO2Cl2, bonded to 2 O and 2 Cl, and to O of the surface; its own record has a doubt; its sort is unchecked against measurements. Its energy was slow to settle, probably as electrons drifted into a level that the hole pulls down, so every functional's value may include some or all of that transfer.", "r²SCAN": 235.93, "HSE06": 236.79, "PBEsol": 235.45}, {"member": "Si₀.₅Ge₀.₅(100), with OH on each dimer's Si and H on its Ge, on alternate sides of the row", "note": "3d5/2 of Mo in MoO2Cl2, bonded to 2 O and 2 Cl, and to O of the surface; its own record has a doubt; its sort is unchecked against measurements. Its energy was slow to settle, probably as electrons drifted into a level that the hole pulls down, so every functional's value may include some or all of that transfer.", "r²SCAN": 236.21, "HSE06": 237.05, "PBEsol": 235.74}, {"member": "Ge(100)-(2×1), with one OH and one H on each dimer, and every OH on the same side of the row", "note": "3d5/2 of Mo in MoO2Cl2, bonded to 2 O and 2 Cl, and to O of the surface; its own record has a doubt; its sort is unchecked against measurements. Its energy was slow to settle, probably as electrons drifted into a level that the hole pulls down, so every functional's value may include some or all of that transfer.", "r²SCAN": 236.2, "HSE06": 236.98, "PBEsol": 235.76}], "agreement": {"margin": 0.1, "all methods": {"on_each_member's_sign": {"agree": 3, "disagree": 0}, "on_each_pair's_order": {"agree": 2, "disagree": 0, "too_close_to_tell": 1}}, "HSE06 against r²SCAN": {"on_each_member's_sign": {"agree": 3, "disagree": 0}, "on_each_pair's_order": {"agree": 2, "disagree": 0, "too_close_to_tell": 1}, "mean_difference": 0.827, "mean_absolute_difference_as_percent_of_the_mean_size": 0.4, "mean_absolute_difference_in_changes_between_members_as_percent_of_their_mean_size": 28.6}, "PBEsol against r²SCAN": {"on_each_member's_sign": {"agree": 3, "disagree": 0}, "on_each_pair's_order": {"agree": 2, "disagree": 0, "too_close_to_tell": 1}, "mean_difference": -0.463, "mean_absolute_difference_as_percent_of_the_mean_size": 0.2, "mean_absolute_difference_in_changes_between_members_as_percent_of_their_mean_size": 14.3}}}, {"quantity": "shift from free MoO2Cl2's Mo bonded to 2 O and 2 Cl, in eV", "methods_and_checks": ["Plane-wave PAW DFT in VASP 6.6.1, as the difference of total energies with and without a core hole, corrected on a surface for the hole's periodic images. Each functional takes the same structure, which r²SCAN+rVV10 in our DFT code relaxed, mostly from a learned potential's proposal. Each element's binding energies are tied to one measured line, so the functionals' agreement on their size shows little, and it's their changes between members that test them. The runs have a frozen core, and on our test molecules r²SCAN's 2p shifts of Al, Si, P and S were on average 6 to 7% larger than all-electron PySCF's, by up to 0.6 eV, and some metals' were off by as large a share or more. A small shift whose initial- and final-state parts nearly cancel can be off by a larger one. A member with unlike atoms of an element gives the sort that its note names. Unless the quantity names an element, that atom can be of another element from one member to the next, as the one that binds comes first. Outside metals each face has its own zero, its vacuum level, so a change of binding energy between faces includes that of their potentials, and spectra wouldn't show it as it stands. Members can differ in their site and coverage, and their own records have the known errors."], "members": [{"member": "Si(100)-(2×1), with one OH and one H on each dimer, and every OH on the same side of the row", "note": "3d5/2 of Mo in MoO2Cl2, bonded to 2 O and 2 Cl, and to O of the surface; counted from free MoO2Cl2's Mo bonded to 2 O and 2 Cl; its own record has a doubt; its sort is unchecked against measurements. Its energy was slow to settle, probably as electrons drifted into a level that the hole pulls down, so every functional's value may include some or all of that transfer.", "r²SCAN": -3.69, "HSE06": -3.48, "PBEsol": -3.69}, {"member": "Si₀.₅Ge₀.₅(100), with OH on each dimer's Si and H on its Ge, on alternate sides of the row", "note": "3d5/2 of Mo in MoO2Cl2, bonded to 2 O and 2 Cl, and to O of the surface; counted from free MoO2Cl2's Mo bonded to 2 O and 2 Cl; its own record has a doubt; its sort is unchecked against measurements. Its energy was slow to settle, probably as electrons drifted into a level that the hole pulls down, so every functional's value may include some or all of that transfer.", "r²SCAN": -3.41, "HSE06": -3.23, "PBEsol": -3.4}, {"member": "Ge(100)-(2×1), with one OH and one H on each dimer, and every OH on the same side of the row", "note": "3d5/2 of Mo in MoO2Cl2, bonded to 2 O and 2 Cl, and to O of the surface; counted from free MoO2Cl2's Mo bonded to 2 O and 2 Cl; its own record has a doubt; its sort is unchecked against measurements. Its energy was slow to settle, probably as electrons drifted into a level that the hole pulls down, so every functional's value may include some or all of that transfer.", "r²SCAN": -3.42, "HSE06": -3.29, "PBEsol": -3.38}], "agreement": {"margin": 0.1, "all methods": {"on_each_member's_sign": {"agree": 3, "disagree": 0}, "on_each_pair's_order": {"agree": 2, "disagree": 0, "too_close_to_tell": 1}}, "HSE06 against r²SCAN": {"on_each_member's_sign": {"agree": 3, "disagree": 0}, "on_each_pair's_order": {"agree": 2, "disagree": 0, "too_close_to_tell": 1}, "mean_difference": 0.173, "mean_absolute_difference_as_percent_of_the_mean_size": 4.9, "mean_absolute_difference_in_changes_between_members_as_percent_of_their_mean_size": 28.6}, "PBEsol against r²SCAN": {"on_each_member's_sign": {"agree": 3, "disagree": 0}, "on_each_pair's_order": {"agree": 2, "disagree": 0, "too_close_to_tell": 1}, "mean_difference": 0.0167, "mean_absolute_difference_as_percent_of_the_mean_size": 0.5, "mean_absolute_difference_in_changes_between_members_as_percent_of_their_mean_size": 14.3}}}, {"quantity": "Cl 2p3/2 binding energy from the clean face's vacuum level, in eV", "methods_and_checks": ["Plane-wave PAW DFT in VASP 6.6.1, as the difference of total energies with and without a core hole, corrected on a surface for the hole's periodic images. Each functional takes the same structure, which r²SCAN+rVV10 in our DFT code relaxed, mostly from a learned potential's proposal. Each element's binding energies are tied to one measured line, so the functionals' agreement on their size shows little, and it's their changes between members that test them. The runs have a frozen core, and on our test molecules r²SCAN's 2p shifts of Al, Si, P and S were on average 6 to 7% larger than all-electron PySCF's, by up to 0.6 eV, and some metals' were off by as large a share or more. A small shift whose initial- and final-state parts nearly cancel can be off by a larger one. A member with unlike atoms of an element gives the sort that its note names. Unless the quantity names an element, that atom can be of another element from one member to the next, as the one that binds comes first. Outside metals each face has its own zero, its vacuum level, so a change of binding energy between faces includes that of their potentials, and spectra wouldn't show it as it stands. Members can differ in their site and coverage, and their own records have the known errors."], "members": [{"member": "Si(100)-(2×1), with one OH and one H on each dimer, and every OH on the same side of the row", "note": "2p3/2 of Cl in MoO2Cl2, bonded to Mo; its own record has a doubt; its sort is unchecked against measurements. Its energy was slow to settle, probably as electrons drifted into a level that the hole pulls down, so every functional's value may include some or all of that transfer. Its values, but for PBEsol's, are from a second start, which stops sooner, with less transfer of electrons, and where a transfer is real the first may be the better.", "HSE06": 203.81, "PBEsol": 203.67}, {"member": "Si₀.₅Ge₀.₅(100), with OH on each dimer's Si and H on its Ge, on alternate sides of the row", "note": "2p3/2 of Cl in MoO2Cl2, bonded to Mo; its own record has a doubt; its sort is unchecked against measurements. Its energy was slow to settle, probably as electrons drifted into a level that the hole pulls down, so every functional's value may include some or all of that transfer.", "r²SCAN": 203.96, "HSE06": 204.1, "PBEsol": 204.01}, {"member": "Ge(100)-(2×1), with one OH and one H on each dimer, and every OH on the same side of the row", "note": "2p3/2 of Cl in MoO2Cl2, bonded to Mo; its own record has a doubt; its sort is unchecked against measurements. Its energy was slow to settle, probably as electrons drifted into a level that the hole pulls down, so every functional's value may include some or all of that transfer.", "r²SCAN": 203.57, "HSE06": 203.68, "PBEsol": 203.57}]}, {"quantity": "shift from free MoO2Cl2's Cl bonded to Mo, in eV", "methods_and_checks": ["Plane-wave PAW DFT in VASP 6.6.1, as the difference of total energies with and without a core hole, corrected on a surface for the hole's periodic images. Each functional takes the same structure, which r²SCAN+rVV10 in our DFT code relaxed, mostly from a learned potential's proposal. Each element's binding energies are tied to one measured line, so the functionals' agreement on their size shows little, and it's their changes between members that test them. The runs have a frozen core, and on our test molecules r²SCAN's 2p shifts of Al, Si, P and S were on average 6 to 7% larger than all-electron PySCF's, by up to 0.6 eV, and some metals' were off by as large a share or more. A small shift whose initial- and final-state parts nearly cancel can be off by a larger one. A member with unlike atoms of an element gives the sort that its note names. Unless the quantity names an element, that atom can be of another element from one member to the next, as the one that binds comes first. Outside metals each face has its own zero, its vacuum level, so a change of binding energy between faces includes that of their potentials, and spectra wouldn't show it as it stands. Members can differ in their site and coverage, and their own records have the known errors."], "members": [{"member": "Si(100)-(2×1), with one OH and one H on each dimer, and every OH on the same side of the row", "note": "2p3/2 of Cl in MoO2Cl2, bonded to Mo; counted from free MoO2Cl2's Cl bonded to Mo; its own record has a doubt; its sort is unchecked against measurements. Its energy was slow to settle, probably as electrons drifted into a level that the hole pulls down, so every functional's value may include some or all of that transfer. Its values, but for PBEsol's, are from a second start, which stops sooner, with less transfer of electrons, and where a transfer is real the first may be the better.", "r²SCAN": -2.83, "HSE06": -2.78, "PBEsol": -2.9}, {"member": "Si₀.₅Ge₀.₅(100), with OH on each dimer's Si and H on its Ge, on alternate sides of the row", "note": "2p3/2 of Cl in MoO2Cl2, bonded to Mo; counted from free MoO2Cl2's Cl bonded to Mo; its own record has a doubt; its sort is unchecked against measurements. Its energy was slow to settle, probably as electrons drifted into a level that the hole pulls down, so every functional's value may include some or all of that transfer.", "r²SCAN": -2.58, "HSE06": -2.49}, {"member": "Ge(100)-(2×1), with one OH and one H on each dimer, and every OH on the same side of the row", "note": "2p3/2 of Cl in MoO2Cl2, bonded to Mo; counted from free MoO2Cl2's Cl bonded to Mo; its own record has a doubt; its sort is unchecked against measurements. Its energy was slow to settle, probably as electrons drifted into a level that the hole pulls down, so every functional's value may include some or all of that transfer.", "r²SCAN": -2.97, "HSE06": -2.91, "PBEsol": -3.0}]}, {"quantity": "O 1s binding energy from the clean face's vacuum level, in eV", "methods_and_checks": ["Plane-wave PAW DFT in VASP 6.6.1, as the difference of total energies with and without a core hole, corrected on a surface for the hole's periodic images. Each functional takes the same structure, which r²SCAN+rVV10 in our DFT code relaxed, mostly from a learned potential's proposal. Each element's binding energies are tied to one measured line, so the functionals' agreement on their size shows little, and it's their changes between members that test them. The runs have a frozen core, and on our test molecules r²SCAN's 2p shifts of Al, Si, P and S were on average 6 to 7% larger than all-electron PySCF's, by up to 0.6 eV, and some metals' were off by as large a share or more. A small shift whose initial- and final-state parts nearly cancel can be off by a larger one. A member with unlike atoms of an element gives the sort that its note names. Unless the quantity names an element, that atom can be of another element from one member to the next, as the one that binds comes first. Outside metals each face has its own zero, its vacuum level, so a change of binding energy between faces includes that of their potentials, and spectra wouldn't show it as it stands. Members can differ in their site and coverage, and their own records have the known errors."], "members": [{"member": "Si(100)-(2×1), with one OH and one H on each dimer, and every OH on the same side of the row", "note": "1s of O in MoO2Cl2, bonded to Mo; its own record has a doubt; its sort is unchecked against measurements. Its energy was slow to settle, probably as electrons drifted into a level that the hole pulls down, so every functional's value may include some or all of that transfer.", "r²SCAN": 535.19, "HSE06": 535.41, "PBEsol": 535.22}, {"member": "Si₀.₅Ge₀.₅(100), with OH on each dimer's Si and H on its Ge, on alternate sides of the row", "note": "1s of O in MoO2Cl2, bonded to Mo; its own record has a doubt; its sort is unchecked against measurements. Its energy was slow to settle, probably as electrons drifted into a level that the hole pulls down, so every functional's value may include some or all of that transfer.", "r²SCAN": 535.14, "HSE06": 535.39, "PBEsol": 535.23}, {"member": "Ge(100)-(2×1), with one OH and one H on each dimer, and every OH on the same side of the row", "note": "1s of O in MoO2Cl2, bonded to Mo; its own record has a doubt; its sort is unchecked against measurements. Its energy was slow to settle, probably as electrons drifted into a level that the hole pulls down, so every functional's value may include some or all of that transfer. Its values, but for PBEsol's, are from a second start, which stops sooner, with less transfer of electrons, and where a transfer is real the first may be the better.", "HSE06": 535.88, "PBEsol": 535.83}]}, {"quantity": "shift from free MoO2Cl2's O bonded to Mo, in eV", "methods_and_checks": ["Plane-wave PAW DFT in VASP 6.6.1, as the difference of total energies with and without a core hole, corrected on a surface for the hole's periodic images. Each functional takes the same structure, which r²SCAN+rVV10 in our DFT code relaxed, mostly from a learned potential's proposal. Each element's binding energies are tied to one measured line, so the functionals' agreement on their size shows little, and it's their changes between members that test them. The runs have a frozen core, and on our test molecules r²SCAN's 2p shifts of Al, Si, P and S were on average 6 to 7% larger than all-electron PySCF's, by up to 0.6 eV, and some metals' were off by as large a share or more. A small shift whose initial- and final-state parts nearly cancel can be off by a larger one. A member with unlike atoms of an element gives the sort that its note names. Unless the quantity names an element, that atom can be of another element from one member to the next, as the one that binds comes first. Outside metals each face has its own zero, its vacuum level, so a change of binding energy between faces includes that of their potentials, and spectra wouldn't show it as it stands. Members can differ in their site and coverage, and their own records have the known errors."], "members": [{"member": "Si(100)-(2×1), with one OH and one H on each dimer, and every OH on the same side of the row", "note": "1s of O in MoO2Cl2, bonded to Mo; counted from free MoO2Cl2's O bonded to Mo; its own record has a doubt; its sort is unchecked against measurements. Its energy was slow to settle, probably as electrons drifted into a level that the hole pulls down, so every functional's value may include some or all of that transfer.", "r²SCAN": -3.2, "HSE06": -3.03, "PBEsol": -3.24}, {"member": "Si₀.₅Ge₀.₅(100), with OH on each dimer's Si and H on its Ge, on alternate sides of the row", "note": "1s of O in MoO2Cl2, bonded to Mo; counted from free MoO2Cl2's O bonded to Mo; its own record has a doubt; its sort is unchecked against measurements. Its energy was slow to settle, probably as electrons drifted into a level that the hole pulls down, so every functional's value may include some or all of that transfer.", "r²SCAN": -3.26, "HSE06": -3.05, "PBEsol": -3.24}, {"member": "Ge(100)-(2×1), with one OH and one H on each dimer, and every OH on the same side of the row", "note": "1s of O in MoO2Cl2, bonded to Mo; counted from free MoO2Cl2's O bonded to Mo; its own record has a doubt; its sort is unchecked against measurements. Its energy was slow to settle, probably as electrons drifted into a level that the hole pulls down, so every functional's value may include some or all of that transfer. Its values, but for PBEsol's, are from a second start, which stops sooner, with less transfer of electrons, and where a transfer is real the first may be the better.", "PBEsol": -2.64}]}]}